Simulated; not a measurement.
{"formula": "PdRhTeO6", "space_group": "P-31c", "property": "magnetic moments under pressure", "method": {"name": "r²SCAN, from cells of slightly less and more volume with the shape and atoms relaxed, at 0 K", "program": "dft", "known_error": "In our tests of r²SCAN on three strongly magnetic metals, the net moment's fall with pressure was within 12% of the measured one in two of them, but three times too small in YFe₂, and in 29 crystals whose d ln m/d ln V was 1 or more, another meta-GGA found no magnetic order in half, and typically differed by a factor of two in the rest."}, "notes": ["The values leave out spin–orbit coupling.", "The remaining notes are on the crystal's structure and ground state.", "Without a U, r²SCAN can turn an insulating oxide or halide with moments into a metal.", "r²SCAN can give a metal moments that are too large, or that the real one lacks, and can choose the wrong order."], "caution": "The crystal's structure or ground state is in some doubt; see the notes after the results.", "structure": {"cell": {"a": 5.134, "c": 8.926}, "sites": [["Pd", "2b", 0, 0, 0], ["Rh", "2c", "1/3", "2/3", 0.25], ["Te", "2d", "2/3", "1/3", 0.25], ["O", "12i", 0.0071, 0.3586, 0.6299]], "relaxed_in": "r²SCAN", "starting_structure": "a calculated one from the Alexandria database"}, "values": {"log_moment_slope_with_log_volume": 2.46, "hydrostatic_bulk_modulus_GPa": 144}, "ground_state": {"method": "r²SCAN", "program": "dft", "energy_above_hull_meV_per_atom": 53, "magnetic_order": "antiferromagnetic"}, "notes_on_the_results": {"notes": ["With 2% less and more volume (steps of 0.02 in ln V), and the shape and atoms relaxed, in the same magnetic order, the pressure changes by +3.08 and −2.68 GPa, which is a bulk modulus of 144 GPa. Each 1% of volume changes a by 0.19% and c by 0.63%.", "The integral of the spin density's size, which is 0.13 μB per atom, changes by −4.42% when squeezed and by +5.44% when stretched, so d ln m/d ln V is 2.46.", "The remaining notes are on the crystal's structure and ground state.", "In its magnetic order, a distortion strains the crystal by up to 2.8% and shifts atoms by up to 0.05 Å, which is averaged out in the structure that is given."]}, "run_times": {"this_property": ["r²SCAN relaxation in a fixed cell, 7 runs (36 atoms, 224 k-points, spin-polarised): from 75 s (3 steps) to 10 min (6 steps) on 16 vCPUs, summing to 38 min."]}}